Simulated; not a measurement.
{"material": "Hf0.5Zr0.5O2 with Lu on 12.5% of the cation sites and Ta on 12.5% of the cation sites, stress-free", "series": ["Hf0.5Zr0.5O2 with 4 X on cation sites and 4 Ta on cation sites, in a cell of 32 formula units, stress-free: the element X changes", "Hf0.5Zr0.5O2 with n Lu on cation sites and n Ta on cation sites, in a cell of 32 formula units, stress-free: the number n changes", "Fluorite oxides with 4 Lu on cation sites and 4 Ta on cation sites, in a cell of 32 formula units, stress-free: the host changes"], "method": "Plane-wave PAW DFT in our DFT code, with static nuclei, in a neutral periodic cell of 32 formula units, Hf12Zr12Lu4Ta4O64. Structures were searched with the learned potential PET-MAD, which also proposed the steps, and relaxed on r²SCAN+rVV10's forces at the k-point (¼, ¼, ¼). Values in r²SCAN, PBEsol and LDA are each relaxed again in that functional, on its own lattice, and HSE06's are single points on the r²SCAN+rVV10 structures. Energies, gaps and charges are taken on four k-points that include Γ, after a search for lower electronic states, which also tries spin in the main method, and in the others if the gap is narrow. A gap is between the last filled and the first empty level there, a defect's included. The smooth cutoff is centred at 570 eV, or 510 eV in HSE06. The cell's edges are free and its angles held, but for the monoclinic phase's own. The polar phase's long axis is a, its polar and spacer layers alternate along b, and its polar axis is c. Space groups are those of the pure oxides. Each phase was tested for a plateau by relaxing its atoms further, towards 0.001 eV/Å, and then its cell if they moved, and any fall of over 0.5 meV per formula unit was kept. The cations are in one fixed quasi-random arrangement. Coordinations are Hoppe's effective ones, with their weighted bond lengths. The search for the tetragonal phase leans against forms in which Hf and Zr lose their eighth bond, and of two searches for a sevenfold phase, one that keeps it whole is preferred to one that half collapses. Two cells' levels are lined up by the mean electrostatic potential at their O atoms. There is no vibrational, surface or interface energy.", "known_errors": ["The checks against measurements give mean differences, for r²SCAN+rVV10 unless another method is named. Our marks were set beforehand. A value's is in brackets, and changes between compositions or stresses have to be within 50% of their size, with 80% going the right way.", "The polar phase's lattice constants, against measured ones of HfO2 with Ce, Y or Zr and of ZrO2: 0.6% off on 16 values (mark 1%). This met our marks.", "The HSE06 gap, against a film of Hf0.5Zr0.5O2: 6% too high on 1 value (mark 10%). This met our marks.", "The tetragonal phase's energy over the monoclinic's at 0 K, against the heats of that change in hot HfO2 and ZrO2: 28% too high on 2 values (mark 30%); the change is 98% off. This missed our marks.", "Whether the dopants with which one lab found a high remanent polarisation (Y, La, Sr, Ba, Nd, Sm and Er) favour polar over monoclinic HfO2, at 6.25%, more than those with a low one (Al, Ga, In, Mg, Co and Ni): 42 of 42 pairs go the right way. This met our marks. The order within either group wasn't tested.", "Which way HfO2's phases move with more Y, Sr, Ba, Mg or Ce, against experiment: 5 of 6 go the right way. This met our marks. The wrong one is Mg's.", "Other dopants weren't checked, nor the effects of vacancies or strain.", "VASP's r²SCAN+rVV10 differs by 6% on 23 energies (of 36 meV per formula unit on average).", "In undoped crystals, on 33 energies (of 47 meV per formula unit on average), the differences from the RPA are 6% for r²SCAN+rVV10, 33% for r²SCAN, 13% for PBEsol, 35% for LDA and 50% for HSE06.", "A doped cell's stress-free phases are searched twice, the second time harder. So a lower form may remain.", "Another quasi-random arrangement of the dopants changed 84 energies between phases by 24% on average, and 28 meV per formula unit at most."], "doubts": ["Some of these results are doubtful; see the notes after them."], "energy_over_the_polar_phase_meV_per_formula_unit": {"monoclinic (P2₁/c)": {"r²SCAN+rVV10": -28.7, "r²SCAN": -44.7, "PBEsol": -46.7, "LDA": -35.3, "HSE06": -52.8, "methods_agree_on_the_sign": "yes"}, "antipolar orthorhombic (Pbca)": {"r²SCAN+rVV10": -16.9, "r²SCAN": -12.6, "PBEsol": -13.9, "LDA": -16.3, "HSE06": -9.6, "methods_agree_on_the_sign": "yes"}, "tetragonal (P4₂/nmc)": {"r²SCAN+rVV10": 20.5, "r²SCAN": 20.6, "PBEsol": 21.3, "LDA": 15.9, "HSE06": 17.1, "methods_agree_on_the_sign": "yes"}, "non-polar orthorhombic (Pbcn)": {"r²SCAN+rVV10": 63.4, "r²SCAN": 20.4, "PBEsol": 60.2, "HSE06": -7.4, "methods_agree_on_the_sign": "no among these, but there is no value in LDA"}}, "lowest_of_these": {"r²SCAN+rVV10": "monoclinic", "r²SCAN": "monoclinic", "PBEsol": "monoclinic", "LDA": "monoclinic", "HSE06": "monoclinic"}, "r²SCAN+rVV10_over_the_polar_phase_in_two_other_quasi_random_arrangements_searched_once_meV_per_formula_unit": [{"monoclinic": -39.0, "antipolar": -16.9, "tetragonal": 35.3, "Pbcn": 57.1}, {"monoclinic": -36.7, "antipolar": -17.0, "tetragonal": 26.7}], "changes": {"from": "Hf0.5Zr0.5O2, stress-free", "the monoclinic (P2₁/c) phase's energy over the polar phase's, in meV per formula unit": {"r²SCAN+rVV10": 10.2, "r²SCAN": 11.0, "PBEsol": 9.7, "LDA": 8.9, "HSE06": 12.8, "methods_agree_on_the_sign": "yes"}, "the antipolar orthorhombic (Pbca) phase's energy over the polar phase's, in meV per formula unit": {"r²SCAN+rVV10": -0.1, "r²SCAN": 0.4, "PBEsol": 0.1, "LDA": -0.4, "HSE06": 0.9, "methods_agree_on_the_sign": "too close to tell"}, "the tetragonal (P4₂/nmc) phase's energy over the polar phase's, in meV per formula unit": {"r²SCAN+rVV10": -33.4, "r²SCAN": -35.8, "PBEsol": -29.2, "LDA": -23.3, "HSE06": -37.1, "methods_agree_on_the_sign": "yes"}, "the non-polar orthorhombic (Pbcn) phase's energy over the polar phase's, in meV per formula unit": {"r²SCAN+rVV10": -24.9, "r²SCAN": -26.1, "PBEsol": -25.3, "HSE06": -26.9, "methods_agree_on_the_sign": "yes among these, but there is no value in LDA"}, "the polar phase's gap, in eV": {"r²SCAN+rVV10": -0.58, "r²SCAN": -0.55, "PBEsol": -0.5, "LDA": -0.55, "HSE06": -0.52, "methods_agree_on_the_sign": "yes"}, "the polar phase's last filled and first empty levels, in eV": {"HSE06": [0.08, -0.44]}}, "phases": {"polar orthorhombic (Pca2₁)": {"search": "PET-MAD relaxed 51 starts, of which 51 kept this phase, and r²SCAN+rVV10 refined 2.", "r²SCAN+rVV10": {"a_b_c_A": [5.25, 5.042, 5.069], "volume_per_cation_site_A3": 33.54, "by_element": {"Lu": {"coordination": 6.7, "bond_A": 2.224, "bader_charge_e": 2.22}, "Hf": {"coordination": 6.7, "bond_A": 2.133, "bader_charge_e": 2.73}, "Zr": {"coordination": 6.7, "bond_A": 2.144, "bader_charge_e": 2.69}, "Ta": {"coordination": 6.5, "bond_A": 2.041, "bader_charge_e": 3.04}, "O": {"coordination": 3.3, "bond_A": 2.129, "bader_charge_e": -1.34}}, "mean_anion_shifts_from_fluorite_A": {"tetragonal_along_a": 0.354, "polar_along_c": 0.287, "antipolar_along_c": 0.283}, "rms_shift_from_the_pure_phase_A": 0.08}, "r²SCAN": {"a_b_c_A": [5.268, 5.053, 5.084]}, "PBEsol": {"a_b_c_A": [5.244, 5.037, 5.063]}, "LDA": {"a_b_c_A": [5.197, 4.998, 5.019]}, "gap_eV": {"r²SCAN+rVV10": 4.0, "r²SCAN": 4.03, "PBEsol": 3.53, "LDA": 3.5, "HSE06": 5.2}}, "monoclinic (P2₁/c)": {"search": "PET-MAD relaxed 51 starts, of which 51 kept this phase, and r²SCAN+rVV10 refined 2.", "r²SCAN+rVV10": {"a_b_c_A": [5.265, 5.106, 5.214], "angles_deg": [90.0, 90.0, 99.1], "volume_per_cation_site_A3": 34.6, "by_element": {"Lu": {"coordination": 6.7, "bond_A": 2.214, "bader_charge_e": 2.21}, "Hf": {"coordination": 6.7, "bond_A": 2.129, "bader_charge_e": 2.72}, "Zr": {"coordination": 6.7, "bond_A": 2.138, "bader_charge_e": 2.68}, "Ta": {"coordination": 6.5, "bond_A": 2.043, "bader_charge_e": 3.03}, "O": {"coordination": 3.4, "bond_A": 2.128, "bader_charge_e": -1.34}}}, "r²SCAN": {"a_b_c_A": [5.31, 5.133, 5.207], "angles_deg": [90.0, 90.0, 99.4]}, "PBEsol": {"a_b_c_A": [5.28, 5.112, 5.199], "angles_deg": [90.0, 90.0, 99.5]}, "LDA": {"a_b_c_A": [5.22, 5.064, 5.166], "angles_deg": [90.0, 90.0, 99.4]}, "gap_eV": {"r²SCAN+rVV10": 3.84, "r²SCAN": 3.85, "PBEsol": 3.34, "LDA": 3.32, "HSE06": 4.99}, "last_filled_and_first_empty_levels'_shifts_from_the_polar_phase_eV": {"HSE06": [0.01, -0.2]}}, "antipolar orthorhombic (Pbca)": {"search": "PET-MAD relaxed 51 starts, of which 51 kept this phase, and r²SCAN+rVV10 refined 2.", "r²SCAN+rVV10": {"a_b_c_A": [5.235, 5.013, 5.072], "volume_per_cation_site_A3": 33.27, "by_element": {"Lu": {"coordination": 6.8, "bond_A": 2.225, "bader_charge_e": 2.22}, "Hf": {"coordination": 6.8, "bond_A": 2.136, "bader_charge_e": 2.73}, "Zr": {"coordination": 6.8, "bond_A": 2.146, "bader_charge_e": 2.69}, "Ta": {"coordination": 6.7, "bond_A": 2.048, "bader_charge_e": 3.04}, "O": {"coordination": 3.4, "bond_A": 2.131, "bader_charge_e": -1.34}}}, "r²SCAN": {"a_b_c_A": [5.245, 5.027, 5.087]}, "PBEsol": {"a_b_c_A": [5.23, 5.008, 5.067]}, "LDA": {"a_b_c_A": [5.19, 4.968, 5.022]}, "gap_eV": {"r²SCAN+rVV10": 3.91, "r²SCAN": 3.92, "PBEsol": 3.44, "LDA": 3.41, "HSE06": 5.12}, "last_filled_and_first_empty_levels'_shifts_from_the_polar_phase_eV": {"HSE06": [-0.06, -0.14]}}, "tetragonal (P4₂/nmc)": {"search": "PET-MAD relaxed 51 starts, of which 51 kept this phase, and r²SCAN+rVV10 refined 2.", "r²SCAN+rVV10": {"a_b_c_A": [5.091, 5.18, 5.079], "volume_per_cation_site_A3": 33.49, "by_element": {"Lu": {"coordination": 7.6, "bond_A": 2.276, "bader_charge_e": 2.24}, "Hf": {"coordination": 6.8, "bond_A": 2.145, "bader_charge_e": 2.74}, "Zr": {"coordination": 6.6, "bond_A": 2.148, "bader_charge_e": 2.7}, "Ta": {"coordination": 4.9, "bond_A": 1.954, "bader_charge_e": 3.0}, "O": {"coordination": 3.2, "bond_A": 2.13, "bader_charge_e": -1.35}}, "rms_shift_from_the_pure_phase_A": 0.2, "share_of_Hf_and_Zr_with_eight_bonds_of_those_that_vacancies_allow": 0.92}, "r²SCAN": {"a_b_c_A": [5.102, 5.209, 5.091]}, "PBEsol": {"a_b_c_A": [5.086, 5.168, 5.074]}, "LDA": {"a_b_c_A": [5.046, 5.104, 5.033]}, "gap_eV": {"r²SCAN+rVV10": 4.13, "r²SCAN": 4.19, "PBEsol": 3.64, "LDA": 3.55, "HSE06": 5.39}, "last_filled_and_first_empty_levels'_shifts_from_the_polar_phase_eV": {"HSE06": [-0.09, 0.1]}}, "non-polar orthorhombic (Pbcn)": {"search": "PET-MAD relaxed 51 starts, of which 50 kept this phase, and r²SCAN+rVV10 refined 2.", "r²SCAN+rVV10": {"a_b_c_A": [5.709, 4.944, 5.214], "volume_per_cation_site_A3": 36.79, "by_element": {"Lu": {"coordination": 5.8, "bond_A": 2.185, "bader_charge_e": 2.23}, "Hf": {"coordination": 5.8, "bond_A": 2.081, "bader_charge_e": 2.73}, "Zr": {"coordination": 5.7, "bond_A": 2.093, "bader_charge_e": 2.7}, "Ta": {"coordination": 5.7, "bond_A": 1.982, "bader_charge_e": 3.05}, "O": {"coordination": 2.8, "bond_A": 2.078, "bader_charge_e": -1.35}}}, "r²SCAN": {"a_b_c_A": [5.748, 4.941, 5.237]}, "PBEsol": {"a_b_c_A": [5.717, 4.938, 5.211]}, "gap_eV": {"r²SCAN+rVV10": 4.51, "r²SCAN": 4.51, "PBEsol": 4.05, "HSE06": 5.77}, "last_filled_and_first_empty_levels'_shifts_from_the_polar_phase_eV": {"HSE06": [-0.34, 0.24]}}}, "r²SCAN+rVV10_structure_of_the_polar_phase": {"cell_A": [[10.501, 0.0, 0.0], [0.0, 10.083, 0.0], [0.0, 0.0, 10.137]], "fractional_positions": {"Lu": "0.0136 0.0079 0.0019; 0.4870 0.2423 0.2532; 0.5166 0.5050 0.5005; 0.7642 0.7454 0.9989", "Hf": "0.0183 0.0079 0.5011; 0.9870 0.2401 0.7516; 0.0156 0.5067 0.5007; 0.9829 0.7418 0.2522; 0.2694 0.2390 0.4989; 0.2652 0.7407 0.5010; 0.4838 0.2414 0.7491; 0.5159 0.5085 0.0004; 0.4850 0.7402 0.2501; 0.7353 0.0101 0.7522; 0.7653 0.2422 0.9992; 0.7664 0.2381 0.4981", "Zr": "0.9871 0.2415 0.2529; 0.0126 0.5078 0.0006; 0.9815 0.7431 0.7501; 0.2356 0.0087 0.2476; 0.2345 0.0100 0.7498; 0.2650 0.2394 0.9983; 0.2331 0.5077 0.7529; 0.2651 0.7434 0.9993; 0.5172 0.0126 0.9994; 0.5152 0.0077 0.4963; 0.7360 0.0102 0.2486; 0.7659 0.7411 0.4980", "Ta": "0.2324 0.5094 0.2501; 0.4823 0.7413 0.7501; 0.7319 0.5108 0.2469; 0.7332 0.5082 0.7500", "O": "0.1343 0.1519 0.1297; 0.1188 0.1428 0.3769; 0.1328 0.1447 0.6244; 0.1225 0.1504 0.8713; 0.0679 0.4169 0.1895; 0.1856 0.4107 0.4224; 0.0659 0.4088 0.6789; 0.1834 0.4124 0.9334; 0.1389 0.6396 0.1300; 0.1156 0.6414 0.3751; 0.1349 0.6413 0.6238; 0.1145 0.6432 0.8770; 0.0728 0.9046 0.1881; 0.1857 0.9085 0.4361; 0.0684 0.9100 0.6792; 0.1930 0.9109 0.9285; 0.3779 0.1061 0.1221; 0.3666 0.0960 0.3781; 0.3840 0.1038 0.6260; 0.3711 0.1071 0.8728; 0.3113 0.3557 0.1828; 0.4322 0.3280 0.4429; 0.3169 0.3407 0.6821; 0.4343 0.3419 0.9320; 0.3826 0.6019 0.1272; 0.3568 0.6035 0.3704; 0.3885 0.6146 0.6317; 0.3669 0.6086 0.8751; 0.3223 0.8395 0.1769; 0.4360 0.8321 0.4313; 0.3204 0.8364 0.6847; 0.4406 0.8355 0.9204; 0.6366 0.1426 0.1213; 0.6245 0.1409 0.3790; 0.6333 0.1413 0.6269; 0.6166 0.1543 0.8746; 0.5766 0.4169 0.1765; 0.6913 0.4062 0.4141; 0.5751 0.4104 0.6923; 0.6887 0.4171 0.9263; 0.6329 0.6405 0.1291; 0.6230 0.6446 0.3705; 0.6390 0.6440 0.6343; 0.6080 0.6416 0.8682; 0.5682 0.9071 0.1788; 0.6832 0.9085 0.4324; 0.5635 0.8977 0.6827; 0.6820 0.9227 0.9260; 0.8796 0.1172 0.1291; 0.8704 0.1034 0.3778; 0.8850 0.1106 0.6253; 0.8620 0.1129 0.8713; 0.8172 0.3537 0.1816; 0.9360 0.3361 0.4375; 0.8137 0.3493 0.6845; 0.9376 0.3365 0.9350; 0.8812 0.6023 0.1298; 0.8647 0.5986 0.3724; 0.8785 0.5999 0.6241; 0.8626 0.5924 0.8675; 0.8231 0.8439 0.1878; 0.9371 0.8340 0.4349; 0.8160 0.8434 0.6776; 0.9367 0.8321 0.9216"}}, "notes_on_the_results": {"doubts": ["In LDA, the Pbcn phase relaxed to a structure nearer to the polar phase. It ended 0.08 Å rms from the pure polar phase, with 0 atoms over 0.7 Å from its sites, and 3% of the way to another variant of it."]}, "run_times": ["one phase's search with PET-MAD, and its r²SCAN+rVV10 relaxations in our DFT code, 20 runs (96 atoms): 128 to 1,605 s each on 8 vCPUs (AMD EPYC, Intel Xeon).", "tighter r²SCAN+rVV10 relaxations of the phases in our DFT code, 14 runs (96 atoms): 57 to 393 s each on 8 vCPUs (AMD EPYC, Intel Xeon).", "r²SCAN+rVV10 single points in our DFT code, with a search for lower electronic states and Bader charges (96 atoms): 5,996 s on 8 vCPUs (Intel Xeon).", "the phases, bands and saddle relaxed again in r²SCAN, in our DFT code, with steps from PET-MAD (96 atoms): 1,959 s on 8 vCPUs (AMD EPYC).", "tighter r²SCAN relaxations of the phases in our DFT code (96 atoms): 317 s on 8 vCPUs (AMD EPYC).", "r²SCAN single points in our DFT code, with a search for lower electronic states (96 atoms): 1,392 s on 8 vCPUs (Intel Xeon).", "the phases, bands and saddle relaxed again in PBEsol, in our DFT code, with steps from PET-MAD (96 atoms): 3,305 s on 8 vCPUs (Intel Xeon).", "tighter PBEsol relaxations of the phases in our DFT code (96 atoms): 268 s on 8 vCPUs (AMD EPYC).", "PBEsol single points in our DFT code, with a search for lower electronic states (96 atoms): 208 s on 8 vCPUs (AMD EPYC).", "the phases, bands and saddle relaxed again in LDA, in our DFT code, with steps from PET-MAD (96 atoms): 1,623 s on 8 vCPUs (AMD EPYC).", "tighter LDA relaxations of the phases in our DFT code (96 atoms): 172 s on 8 vCPUs (AMD EPYC).", "LDA single points in our DFT code, with a search for lower electronic states (96 atoms): 155 s on 8 vCPUs (AMD EPYC).", "HSE06 single points in our DFT code, with a search for lower electronic states (96 atoms): 2,594 s on 16 vCPUs (AMD EPYC).", "r²SCAN+rVV10 single points in our DFT code, with a search for lower electronic states (96 atoms): 345 s on 16 vCPUs (Intel Xeon Platinum 8488C).", "r²SCAN+rVV10 single points in our DFT code, with a search for lower electronic states, 2 runs (96 atoms): 519 to 762 s each on 8 vCPUs (Intel Xeon).", "HSE06 single points in our DFT code, with a search for lower electronic states (96 atoms): 96 s on one H100."]}